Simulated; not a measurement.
{"formula": "CsOsO4", "space_group": "I4_1/a", "property": "refractive index and optical absorption", "method": {"name": "r²SCAN by independent particles, moved to HSE06's gap, without excitons, local fields, phonons or spin–orbit coupling", "program": "dft", "known_error": "We have no test on magnets, and in our tests on 54 other crystals with direct gaps over 1.2 eV, it missed the refractive index measured below the gap by 3% on average."}, "notes": ["Spin–orbit coupling, which is left out, may change the gap and this spectrum.", "The onsets share the error of HSE06's gap. We have no test on such magnets, and in our tests on 44 magnetic insulators of 3d metals HSE06 missed the measured gap by 0.7 eV on average.", "Coordinates of k are in the reciprocal axes of the conventional cell.", "The remaining notes are on the crystal's structure and ground state.", "r²SCAN can choose the wrong magnetic order, or give one to a crystal that really has none."], "caution": "Some of these results are doubtful; see the notes after them.", "structure": {"origin_choice": 2, "cell": {"a": 6.109, "c": 13.887}, "sites": [["Cs", "4a", 0, 0.25, 0.125], ["Os", "4b", 0, 0.25, 0.625], ["O", "16f", 0.0898, 0.0222, 0.6892]], "relaxed_in": "r²SCAN", "starting_structure": "a calculated one, made by putting other elements into a structure from the Materials Project or the Crystallography Open Database and relaxing it with the learned potential PET-OMat"}, "values": {"refractive_index_at_long_wavelengths": 1.83, "electronic_permittivity": 3.36, "refractive_index_at_589_nm": 1.76, "refractive_index_at_589_nm_by_polarisation": {"across c": 1.73, "along c": 1.81}, "birefringence_at_long_wavelengths": 0.081, "birefringence_at_589_nm": 0.082, "abbe_number": null, "onset_of_direct_absorption_at_1_per_μm_eV": 1.97, "onset_above_band_gap_eV": 0.14, "onset_of_direct_absorption_at_10_per_μm_eV": 2.0, "direct_absorption_at_589_nm_per_μm": 0.023, "efficiency_of_an_ideal_solar_cell_0.5_μm_thick_by_direct_absorption_percent": 6.9}, "ground_state": {"method": "r²SCAN", "program": "dft", "energy_above_hull_meV_per_atom": 0, "magnetic_order": "antiferromagnetic"}, "notes_on_the_results": {"notes": ["Every transition is moved up by 1.28 eV, which makes the least direct gap 1.97 eV, as in HSE06. The band gap in HSE06 is 1.84 eV, and without phonons nothing is absorbed between the two.", "The transition across r²SCAN's least direct gap, at the zone-boundary point k = (0, 0, 1), is forbidden or nearly so: its Kane energy 2|p|²/m is under 0.01 eV. No transition at that point up to 3.0 eV higher has a mean Kane energy of 1 eV. But absorption is strong just above that gap, so the transition across the least direct gap doesn't describe the edge.", "Up to 9 eV, the mean ε₂, smoothed by 0.1 eV, has 7 peaks, of which the lowest in energy and the most prominent are 0.30 at 2.6 eV, 6.1 at 5.6 eV, 3.4 at 6.4 eV and 4.5 at 8.1 eV.", "Light of 589 nm lies above the direct gap, so the index there is the real part of a complex one, which we haven't tested and which can change fast with the wavelength. The mean index doesn't rise from 656 nm to 486, where it is 1.98 and 1.93, so it has no Abbe number.", "Sunlight (AM1.5G) offers 18.7 mA/cm² above the band gap of 1.84 eV, of which a film 500 nm thick on a mirror, with no reflection at its front, absorbs 5.0 by direct transitions. With only the radiative loss of a perfect absorber with that gap, a film's efficiency would be 6.9%. That is as uncertain as the absorption near the edge.", "The shift exceeds the gap that it corrects, so the strength of the absorption near the edge is uncertain. Where that absorption is strong, the index is uncertain too, even at long wavelengths. In a magnet one shift for all transitions is crude, and those within an ion's own shell, which colour many such crystals, are missing. If p, d or f levels of Os form a band edge, spin–orbit coupling mixes them, which can brighten a weak or forbidden transition, though not one that parity forbids.", "HSE06 can hold up moments and open a false gap in a compound of a 4d or 5d metal that is really a metal, as many ruthenates and molybdates are.", "The remaining notes are on the crystal's structure and ground state.", "Where a spin is spread over several atoms, as here, the gap in r²SCAN was typically about half of HSE06's in our tests."]}, "run_times": {"this_property": ["HSE06 single point with band energies (12 atoms, 32 k-points, bands at 4 k-points, spin-polarised): 53 s on 16 vCPUs (Intel Xeon).", "r²SCAN single point with independent-particle optics (12 atoms, 144 k-points, 36-point k-mesh for the optics, 109 bands, k·p interpolation between the k-points, spin-polarised): 94 s on 4 vCPUs (Intel Xeon).", "r²SCAN single point with independent-particle optics (12 atoms, 144 k-points, 1 k-point for the optics, 28 empty bands, spin-polarised): 79 s on 4 vCPUs (Intel Xeon).", "Together these used 26 vCPU-minutes."]}}